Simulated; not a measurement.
{"formula": "Ca3Cu9Ga2", "space_group": "Immm", "property": "plasma frequency and Fermi velocity", "method": {"name": "r²SCAN", "program": "The DFT code and BoltzTraP2 26.3.1", "known_error": "In our tests on 28 metals, its plasma frequencies missed the measured ones by 13% in the median and were mostly too high, most of all in the magnets Fe and FeSn, at 1.7 and 2.6 times the measured."}, "notes": ["BoltzTraP2 interpolated the bands from 2576 irreducible k-points. The sums over the Fermi surface are at 300 K, without spin–orbit coupling. The plasma frequency is Drude's, unscreened. All electrons are taken to have one mean free path λ, which isn't calculated. Correlations that make electrons heavier are left out."], "caution": "The crystal's structure or ground state is in some doubt; see the notes after the results.", "structure": {"cell": {"a": 4.115, "b": 9.47, "c": 12.293}, "sites": [["Ca", "2a", 0, 0, 0], ["Ca", "4i", 0, 0, 0.3024], ["Cu", "2d", 0.5, 0, 0.5], ["Cu", "8l", 0, 0.2819, 0.1077], ["Cu", "8l", 0, 0.301, 0.3049], ["Ga", "4h", 0, 0.2246, 0.5]], "relaxed_in": "r²SCAN", "starting_structure": "a calculated one from the Alexandria database"}, "values": {"plasma_frequency_eV": 4.76, "rms_fermi_velocity_1e5_m_per_s": 6.1, "resistivity_times_mean_free_path_1e-16_ohm_m2": 14.2, "lowest_plasma_frequency_eV": 2.7, "highest_plasma_frequency_eV": 5.55, "resistivity_times_mean_free_path_along_best_axis_1e-16_ohm_m2": 10.6, "resistivity_times_mean_free_path_along_worst_axis_1e-16_ohm_m2": 34.4}, "ground_state": {"method": "r²SCAN", "program": "dft", "energy_above_hull_meV_per_atom": 74, "magnetic_order": "none"}, "notes_on_the_results": {"notes": ["The plasma frequency is 5.55 eV along a, 5.47 along c and 2.70 along b, with a root mean square of 4.76. On their own k-mesh, these sums have 0.40 states per eV and atom at the Fermi level.", "The resistivity times λ is 10.6 × 10⁻¹⁶ Ω m² along a, 11.4 along c and 34.4 along b, with a harmonic mean of 14.2.", "The remaining notes are on the crystal's structure and ground state.", "The crystal's relaxation moved far from the starting structure."]}, "run_times": {"this_property": ["r²SCAN single point with band energies, 13 runs (14 atoms, 288 k-points): from 7 s (bands at 64 k-points) to 2.0 min (bands at 644 k-points) on 16 vCPUs, summing to 11 min.", "BoltzTraP2, band interpolation and Boltzmann transport, 5 runs (14 atoms, 8 bands): from 4 s (64 irreducible k-points) to 35 s (2,576 irreducible k-points) on 4 vCPUs (AMD EPYC), summing to 57 s.", "Together these used 3.0 vCPU-hours."]}}